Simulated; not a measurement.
{"formula": "K3Cd2SbO6", "space_group": "C2/m", "property": "orbital make-up of the electronic states", "method": {"name": "r²SCAN, with Löwdin's projections of the states", "program": "our DFT code", "known_error": "In our tests on 61 crystals, our DFT code and VASP agreed within 0.05 eV on a centre and 1 point on a share nine times in ten, but another choice of orbitals often changes a share by 10 to 60% of itself, and typically moves a centre by 0.1 eV, or by 0.3 for an early metal's d and 0.7 for a metal's p."}, "notes": ["Our DFT code projects the states on free atoms' orbitals, made orthogonal by Löwdin's method, and our own script averages over energy, so counts and shares are approximate.", "A shell's centre is the mean energy of the middle 80% of its filled states, over all its element's atoms, and its marks are the means around their 10% and 90% points. Its count includes its share of the bonds, so a formally empty shell has one too.", "What a shell has below the lowest energy that is counted, as in the 2s bands of N, O and F, is left out, so its count can be short.", "In our tests against measurement (in arXiv:1505.05245 and arXiv:2007.11150), r²SCAN put the d states of Zn and Cd 1.6 to 3.2 eV too high.", "Energies are from the valence-band top, and states are counted down to −12 eV, or −17 for K 3p, Cd 4d and Sb 5s. A shell may have gaps between its marks, so its centre is a mean and needn't be a level. Weight in a distant band can pull a mark far out, and the centre too.", "The shares of the highest filled and the lowest empty state are means over any states that are degenerate with them. Those within 0.3 eV can differ, since a flatter band nearby can outweigh that state.", "These states are calculated without spin–orbit coupling, which would split Sb 5p.", "The remaining notes are on the crystal's structure and ground state.", "The gap of an oxide of Zn, Cd, In or tetravalent Sn in r²SCAN is often half the real one."], "caution": "Some of these results are doubtful; see the notes after them.", "values": {"filled_shells": {"K 3p": {"electrons_per_atom": 5.9, "centre_eV": -12.53, "lower_mark_eV": -13.0, "upper_mark_eV": -12.3}, "Cd 4d": {"electrons_per_atom": 10.0, "centre_eV": -6.39, "lower_mark_eV": -6.7, "upper_mark_eV": -5.2}, "Sb 5s": {"electrons_per_atom": 0.7, "centre_eV": -7.31, "lower_mark_eV": -7.5, "upper_mark_eV": -6.2}, "Sb 5p": {"electrons_per_atom": 1.1, "centre_eV": -3.71, "lower_mark_eV": -5.3, "upper_mark_eV": -3.1}, "O 2p": {"electrons_per_atom": 5.2, "centre_eV": -1.82, "lower_mark_eV": -4.6, "upper_mark_eV": -0.3}}, "shares_within_0.3_eV_of_the_valence_band_top_percent": {"O 2p": 91, "Cd 4d": 7, "the rest": 2}, "shares_within_0.3_eV_of_the_conduction_band_bottom_percent": {"O 2p": 16, "Sb 5s": 6, "the rest": 78}, "shares_of_the_highest_filled_state_percent": {"O 2p": 92, "Cd 4d": 7, "the rest": 1}, "shares_of_the_lowest_empty_state_percent": {"O 2p": 12, "Sb 5s": 5, "the rest": 82}}, "structure": {"cell": {"a": 5.797, "b": 10.029, "c": 6.353, "beta": 107.64}, "sites": [["K", "2a", 0, 0, 0], ["K", "4g", 0, 0.324, 0], ["Cd", "4h", 0, 0.1659, 0.5], ["Sb", "2d", 0, 0.5, 0.5], ["O", "4i", 0.2735, 0, 0.6895], ["O", "8j", 0.2084, 0.3542, 0.6859]], "relaxed_in": "r²SCAN", "starting_structure": "a calculated one from the Alexandria database"}, "ground_state": {"method": "r²SCAN", "program": "our DFT code", "energy_above_hull_meV_per_atom": 0, "magnetic_order": "none"}, "notes_on_the_results": {"notes": ["The highest energy at which K 3p holds most of the states is −12.14 eV, and the next band begins 4.60 eV above that.", "The rest of the states lies in shells that aren't named, such as most elements' outer s, or in no orbital, as between the atoms. At the conduction-band bottom it is so large that the named shells are a poor description. Most metals' empty p shells aren't projected on, so their neighbours' counts and shares take in part of that weight."]}, "run_times": {"this_property": ["Our DFT code, r²SCAN single point with density of states (12 atoms, 100 k-points, 1,296-point k-mesh for the density of states): 53 s on 16 vCPUs (Intel Xeon)."]}}